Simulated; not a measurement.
{"property": "formation energy and charge levels of a defect in a 2D semiconductor or insulator", "host": "monolayer WS₂ (2H)", "formula": "WS2", "defect": "the atoms of SiH on a site of S", "symbol": "SiH_S", "series": ["Groups on a site of S, in monolayer WS₂, with what is put in changing", "Monolayers with SiH on the site of an anion, with the host changing"], "method": "Plane-wave PAW DFT in our DFT code, on a free-standing monolayer that repeats only in its plane, with no symmetry and no vibrations. r²SCAN+rVV10 made 73 rough relaxations in a cell of 48 sites at one k-point, from different sites, remade bonds, random moves and net spins, and from the lowest neutral shapes among 120 relaxations in a learned potential. The search had no starts from the learned potential PET-MAD. In 3,051 other cases its starts gave a neutral form over 0.1 eV (4% of a typical gap) below the other first starts' in 1.0%, and such a form of another defect in 2.4%. That test covered only neutral states. r²SCAN+rVV10 relaxed the lowest few at each charge in the main cell of 108 sites at Γ, and HSE06, which has no dispersion here, relaxed the lowest few of those, and each charge's shape at the next. r²SCAN+rVV10 also tried HSE06's lowest. rev-vdW-DF2 relaxed only r²SCAN+rVV10's lowest, or failing that HSE06's. Each of these three functionals has its own lattice, which is held. Forces were brought under 0.025 eV/Å. The charges from −2 to +2 were tried. The screened hybrid is a single point on HSE06's structure. It is r²SCAN with a share of exact exchange that follows the sheet's calculated screening, from 7% at short range to 100% at long range. Spin–orbit coupling is only in the values that name it, which are single points with any moment along the normal. Each listed charge's lowest state in the main cell was tested by our DFT code's search for lower electronic states. A charged cell is corrected to a lone defect by our own form of the dielectric-slab correction (after Komsa and others, Phys. Rev. X 4, 031044), with r²SCAN+rVV10's static polarisabilities and the far atoms' potentials.", "lab_check_and_known_error": "This kind missed its lab check for levels, sites and ionisation energies, and passed it for the type of doping. The levels were measured by tunnelling in Mo and W dichalcogenides on substrates, while these sheets are free, and are themselves uncertain by 0.1 to 0.35 eV. With spin–orbit shifts added, HSE06's one-electron levels missed 21 measured depths by 0.30 eV on average (14% of the gap, against a mark of 10%), mostly by being shallower, and ordered 87% of clearly different pairs rightly. Its charge transition levels missed 12 by 0.29 eV (15%), the screened hybrid's by 0.27 (14%), and both ordered only 55% rightly. HSE06 had the measured type of doping in 24 of 26 cases, and the site, shape or spin in 10 of 14, some of them measured on thicker crystals, and two hosts' ionisation energies missed by 3% on average. Before doubtful measurements were set aside those were 25 of 29, 10 of 15 and, for three hosts, 6%. No formation energy was checked against a measurement. In r²SCAN+rVV10, and mostly in Mo and W dichalcogenides, a cell about twice as large moved formation energies and levels by 0.02 eV on average (under 1% of the mean energy or gap), though a shallow carrier's can move by 0.2. In that functional VASP repeated 49 formation energies to 0.02 eV on average (0.7% of their mean size), and 99 levels to under 0.01 eV (0.3% of the gap). In 59 cases from across this kind, a search with three times the starts found an HSE06 state that was over 0.1 eV lower (4% of a typical gap) at 10 of 195 charges, by up to 0.85 eV, though at none in a Mo or W dichalcogenide.", "definitions": "A defect counts as named while its guests stay near their sites and no other atom leaves its own by most of a bond. Other defects of the same atoms, such as swaps, weren't searched in full. Charge transition levels are thermodynamic, between the lowest shapes and spins found at each charge, and include the weakly screened energy of charging a sheet in vacuum. Of the band gaps, only the screened hybrid's and G₀W₀'s have that energy too, so a level just beyond another method's edge (a negative depth) can be inside a free sheet's gap. The screened hybrid's depths can be a few tenths of an eV too large, as its gap is mostly wider than G₀W₀'s and lacks spin–orbit coupling. A substrate or a dielectric would narrow the gap, and make donors and acceptors shallower. A carrier spreads over the cell if its mean weight on the outer half of the atoms is over 60% of that on all. A charge that is only such a carrier isn't counted, and a method that doesn't hold a charge has no value for its levels. A defect that is positive at mid-gap acts as a donor, and one that is negative as an acceptor, while a neutral one may still be a deep trap. There two charges are given where a level lies within 0.1 eV, and a neutral defect's spread carrier counts as given up. The screening length is 2π times the in-plane polarisability. One-electron levels are Kohn–Sham eigenvalues above that method's valence band, aligned by the far atoms with no charge correction. They're among the ten bands on either side of the last filled one, less those that spread over the cell. Without spin or spin–orbit coupling each holds two electrons. HSE06's solid reservoirs have r²SCAN+rVV10's cells, which are scaled to its own minimum unless they hold layers, chains or molecules. In a limit that is rich in one of the host's elements, the monolayer sets the other's, and no further compound is considered. A method in which the monolayer is unstable against its elements has no such limits. Heights count from the bent sheet, and nearest atoms are in Å from the defect's middle, with z along the normal. Moments are Hirshfeld's. A small v is a vacancy.", "notes": ["SiH_S(+1) has another spin within 0.05 eV in HSE06, so its spin is undecided.", "At the charge +2, r²SCAN+rVV10 didn't hold a further hole at the defect.", "At the charge -2, r²SCAN+rVV10 didn't hold a further electron at the defect.", "In the screened hybrid the charge +1 is stable over less than 0.15 eV, which is within the method's error."], "host_values": {"lattice_constants_Å": {"HSE06": [3.159], "r²SCAN+rVV10": [3.17], "rev-vdW-DF2": [3.173]}, "bonds_in_HSE06_Å": {"W–S": [2.4]}, "band_gap_eV": {"HSE06": 2.36, "screened hybrid": 2.93, "r²SCAN+rVV10": 1.97, "rev-vdW-DF2": 1.86, "r²SCAN+rVV10 with spin–orbit coupling": 1.71, "G₀W₀ from r²SCAN, on HSE06's structure": 2.7}, "valence_band_from_the_vacuum_eV": {"HSE06": -6.11, "screened hybrid": -6.43, "r²SCAN+rVV10": -5.95, "rev-vdW-DF2": -5.93, "r²SCAN+rVV10 with spin–orbit coupling": -5.72}, "static_screening_length_in_r²SCAN+rVV10_Å": 37.7, "formation_energy_eV_per_formula_unit": {"HSE06": -2.74, "r²SCAN+rVV10": -2.55, "rev-vdW-DF2": -2.49}}, "formation_energy_when_neutral_eV": {"from diamond-structure Si, H₂ gas and α-S": {"HSE06": 2.82, "r²SCAN+rVV10": 2.81, "rev-vdW-DF2": 2.69}, "on the two limits": "They are lower bounds, since a guest's own compounds with the host's elements may form first, which can raise them by several eV.", "W-rich, with Si from diamond-structure Si and H from H₂ gas": {"HSE06": 1.45, "r²SCAN+rVV10": 1.53, "rev-vdW-DF2": 1.45}, "S-rich, with Si from diamond-structure Si and H from H₂ gas": {"HSE06": 2.82, "r²SCAN+rVV10": 2.81, "rev-vdW-DF2": 2.69}}, "charge_with_the_Fermi_level_at_mid_gap": {"HSE06": "-1", "screened hybrid": "-1", "r²SCAN+rVV10": "-1", "rev-vdW-DF2": "-1"}, "charges_stable_within_the_gap": {"HSE06": [0, -1], "screened hybrid": [1, 0, -1]}, "charge_transition_levels": [{"transition": "(+1/0)", "caution": "Some of these results are doubtful; see the notes after them.", "from_the_vacuum_eV": {"HSE06": -6.31, "screened hybrid": -6.31, "r²SCAN+rVV10": -6.21, "rev-vdW-DF2": -6.17, "r²SCAN+rVV10 with spin–orbit coupling": -6.04}, "above_the_valence_band_eV": {"HSE06": -0.19, "screened hybrid": 0.12, "r²SCAN+rVV10": -0.25, "rev-vdW-DF2": -0.24, "r²SCAN+rVV10 with spin–orbit coupling": -0.32}, "below_the_conduction_band_eV": {"HSE06": 2.56, "screened hybrid": 2.81, "r²SCAN+rVV10": 2.23, "rev-vdW-DF2": 2.1, "r²SCAN+rVV10 with spin–orbit coupling": 2.03}, "notes_on_the_results": {"caution": ["The defect overlaps its images, so this value depends on the cell's size. In r²SCAN+rVV10 it moves by -0.14 eV from Γ to the zone's boundary."]}}, {"transition": "(0/-1)", "from_the_vacuum_eV": {"HSE06": -5.29, "screened hybrid": -5.28, "r²SCAN+rVV10": -5.25, "rev-vdW-DF2": -5.27, "r²SCAN+rVV10 with spin–orbit coupling": -5.19}, "above_the_valence_band_eV": {"HSE06": 0.82, "screened hybrid": 1.15, "r²SCAN+rVV10": 0.7, "rev-vdW-DF2": 0.66, "r²SCAN+rVV10 with spin–orbit coupling": 0.53}, "below_the_conduction_band_eV": {"HSE06": 1.54, "screened hybrid": 1.78, "r²SCAN+rVV10": 1.28, "rev-vdW-DF2": 1.2, "r²SCAN+rVV10 with spin–orbit coupling": 1.18}}], "agreement_of_the_methods": "HSE06, r²SCAN+rVV10 and rev-vdW-DF2 agree on the sign of the formation energy from the elements, and span 0.13 eV, or 5% of the largest. HSE06, screened hybrid, r²SCAN+rVV10 and rev-vdW-DF2 agree on its charge at mid-gap. From the vacuum, the 4 functionals' (+1/0) levels span 0.14 eV, or 6% of HSE06's gap. From the vacuum, the 4 functionals' (0/-1) levels span 0.04 eV, or 2% of HSE06's gap.", "states": [{"charge": 1, "method": "HSE06", "net_spin_μB": 0, "structure": "One Si lies 0.10 Å outwards and 0.11 Å sideways from a site of S, with 1 H at 1.48 Å and 3 W at 2.42 and 2.54 (×2) Å. One H lies 1.57 Å outwards from a site of S, with 1 Si at 1.48 Å.", "Bader_charges_e": ["Si +0.82", "H -0.62"], "one_electron_levels_in_the_gap_eV": {"HSE06": ["0.40: empty, 57% on W, 29% on S, 12% on Si"], "r²SCAN+rVV10 with spin–orbit coupling": ["0.12 (×2): empty"]}, "charge_correction_eV": 0.78, "nearest_atoms": ["Si 0.04 0.02 1.64", "H -0.04 -0.02 3.11", "W 1.56 0.91 -0.02", "W -0.14 -1.86 -0.05", "W -1.68 0.81 -0.06", "S 3.13 -0.02 1.56", "S 1.55 2.72 1.56", "S -1.61 2.65 1.52", "S 1.48 -2.72 1.52", "S -0.04 -0.02 -1.57", "S -3.22 -0.06 1.54", "S -1.66 -2.75 1.54"], "next_states_found": [{"higher_by_eV": {"HSE06": 0.01}, "net_spin_μB": 2, "structure": "One Si lies 0.12 Å outwards from a site of S, with 1 H at 1.48 Å and 3 W at 2.50 Å. One H lies 1.60 Å outwards from a site of S, with 1 Si at 1.48 Å."}]}, {"charge": 0, "method": "HSE06", "net_spin_μB": 1, "structure": "One Si lies 0.07 Å outwards and 0.07 Å sideways from a site of S, with 1 H at 1.48 Å and 3 W at 2.43, 2.49 and 2.52 Å. One H lies 1.55 Å outwards from a site of S, with 1 Si at 1.48 Å.", "largest_moments_μB": ["W 0.26", "W 0.18", "Si 0.16", "W 0.08", "W 0.06"], "Bader_charges_e": ["Si +0.82", "H -0.64"], "one_electron_levels_in_the_gap_eV": {"HSE06": ["0.69: down, empty, 54% on W, 28% on S, 16% on Si"], "r²SCAN+rVV10 with spin–orbit coupling": ["0.21: empty"]}, "nearest_atoms": ["Si 0.02 0.00 1.61", "H -0.02 0.00 3.09", "W 1.57 0.93 -0.03", "W -0.09 -1.86 -0.04", "W -1.66 0.87 -0.05", "S 3.12 0.00 1.55", "S 1.51 -2.72 1.54", "S -1.60 2.69 1.53", "S -0.04 -0.01 -1.56", "S 1.55 2.73 1.55", "S -3.19 -0.03 1.54", "S -1.64 -2.74 1.54"]}, {"charge": -1, "method": "HSE06", "net_spin_μB": 0, "structure": "One Si lies on a site of S, with 1 H at 1.48 Å and 3 W at 2.46 Å. One H lies 1.50 Å outwards from a site of S, with 1 Si at 1.48 Å.", "Bader_charges_e": ["Si +0.88", "H -0.66"], "one_electron_levels_in_the_gap_eV": {"HSE06": ["0.25 (×2): filled, 62% on W, 28% on S, 9% on Si"], "r²SCAN+rVV10 with spin–orbit coupling": ["0.21 (×2): filled"]}, "charge_correction_eV": 0.78, "nearest_atoms": ["Si 0.00 0.00 1.56", "H 0.00 0.00 3.05", "W 0.00 -1.86 -0.03", "W -1.61 0.93 -0.03", "W 1.62 0.93 -0.03", "S 0.00 0.00 -1.55", "S -1.57 2.73 1.54", "S 1.58 -2.73 1.54", "S 3.15 0.00 1.54", "S 1.57 2.73 1.54", "S -3.15 0.00 1.54", "S -1.58 -2.73 1.54"]}], "lowest_neutral_shapes_of_the_search": [{"method": "r²SCAN+rVV10, roughly, in the small cell", "above_the_lowest_eV": 0.0, "net_spin_μB": 1, "structure": "One Si lies 0.07 Å outwards and 0.05 Å sideways from a site of S, with 1 H at 1.48 Å and 3 W at 2.44 and 2.50 (×2) Å. One H lies 1.56 Å outwards from a site of S, with 1 Si at 1.48 Å."}, {"method": "r²SCAN+rVV10, roughly, in the small cell", "above_the_lowest_eV": 1.13, "net_spin_μB": 1, "structure": "One Si lies 0.10 Å outwards and 0.30 Å sideways from a site of S, with 1 H at 1.57 Å and 3 W at 2.43 (×2) and 2.66 Å. One H lies 0.28 Å outwards and 1.26 Å sideways from a site of S, with 1 Si at 1.57 Å and 1 W at 1.85 Å."}, {"method": "r²SCAN+rVV10, roughly, in the small cell", "above_the_lowest_eV": 1.31, "net_spin_μB": 1, "structure": "One Si lies 0.45 Å outwards and 0.34 Å sideways from a site of S, with 1 H at 1.57 Å and 3 W at 2.62 (×2) and 2.89 Å. One H lies 0.26 Å outwards and 1.22 Å sideways from a site of S, with 1 Si at 1.57 Å and 1 W at 1.85 Å."}, {"method": "r²SCAN+rVV10, roughly, in the small cell", "above_the_lowest_eV": 1.45, "net_spin_μB": 1, "structure": "One Si lies 0.48 Å outwards and 0.34 Å sideways from a site of S, with 1 H at 1.68 Å and 3 W at 2.55 and 2.87 (×2) Å. One H lies 0.49 Å inwards and 1.03 Å sideways from a site of S, with 1 Si at 1.68 Å and 2 W at 1.90 Å."}], "run_times": ["r²SCAN+rVV10 single point in our DFT code (48 atoms): 13 s on 4 vCPUs (AMD EPYC).", "r²SCAN+rVV10 rough relaxations of the search, up to eight in turn, in our DFT code, 15 runs (49 atoms): 75 to 3,234 s each on 4 vCPUs (AMD EPYC 9755).", "relaxations with a learned potential, and not DFT (49 atoms): 5 s on one shared H100.", "r²SCAN+rVV10 single point in our DFT code, 5 runs (108 to 109 atoms): 25 to 125 s each on 16 vCPUs (AMD EPYC, AMD EPYC 9755).", "r²SCAN+rVV10 relaxation in our DFT code, 9 runs (109 atoms): 117 to 374 s each on 16 vCPUs (AMD EPYC 9755, Intel Xeon 6975P-C).", "HSE06 single point in our DFT code (108 atoms): 15 s on one H200.", "HSE06 relaxation in our DFT code, 5 runs (109 atoms): 15 to 94 s each on one H100.", "HSE06 search for a lower electronic state in our DFT code, 3 runs (109 atoms): 44 to 55 s each on one H100.", "r²SCAN+rVV10 search for a lower electronic state in our DFT code, 3 runs (109 atoms): 365 to 653 s each on 16 vCPUs (AMD EPYC 9755, Intel Xeon 6975P-C).", "screened hybrid single point in our DFT code (108 atoms): 26 s on one H100.", "screened hybrid single point with a search for a lower electronic state in our DFT code, 3 runs (109 atoms): 45 to 108 s each on one H100.", "rev-vdW-DF2 single point in our DFT code (108 atoms): 22 s on 16 vCPUs (AMD EPYC).", "rev-vdW-DF2 relaxation with a search for a lower electronic state in our DFT code, 3 runs (109 atoms): 106 to 340 s each on 16 vCPUs (AMD EPYC 9755, Intel Xeon 6975P-C).", "r²SCAN+rVV10 spin–orbit single point in our DFT code (108 atoms): 12 s on one H200.", "r²SCAN+rVV10 spin–orbit single point with a search for a lower electronic state in our DFT code, 3 runs (109 atoms): 18 to 38 s each on one H100."]}